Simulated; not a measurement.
{"formula": "VFe3As4", "space_group": "Pm", "property": "plasma frequency and Fermi velocity", "method": {"name": "r²SCAN", "program": "The DFT code and BoltzTraP2 26.3.1", "known_error": "In our tests on 28 metals, its plasma frequencies missed the measured ones by 13% in the median and were mostly too high, most of all in the magnets Fe and FeSn, at 1.7 and 2.6 times the measured."}, "notes": ["BoltzTraP2 interpolated the bands from 1264 irreducible k-points. The sums over the Fermi surface are at 300 K, without spin–orbit coupling. The plasma frequency is Drude's, unscreened. All electrons are taken to have one mean free path λ, which isn't calculated. Correlations that make electrons heavier are left out.", "These are the figures of the magnetic order that is given, and can change much with that order.", "The remaining notes are on the crystal's structure and ground state.", "r²SCAN puts the magnetic metals Cr, Fe and Co too low in energy beside many of their compounds, so one that has been made can seem unstable, most of all where that element is among its competing phases.", "r²SCAN can give a metal moments that are too large, or that the real one lacks, and can choose the wrong order."], "caution": "Some of these results are doubtful; see the notes after them.", "structure": {"cell": {"a": 5.543, "b": 3.396, "c": 6.239, "beta": 89.92}, "sites": [["V", "1a", 0, 0, 0], ["Fe", "1a", 0.4919, 0, 0.073], ["Fe", "1b", 0.4935, 0.5, 0.498], ["Fe", "1b", 0.9958, 0.5, 0.5918], ["As", "1a", 0.2089, 0, 0.3711], ["As", "1a", 0.7046, 0, 0.7109], ["As", "1b", 0.2959, 0.5, 0.8592], ["As", "1b", 0.7804, 0.5, 0.2164]], "relaxed_in": "r²SCAN", "starting_structure": "a calculated one from the Open Quantum Materials Database"}, "values": {"plasma_frequency_eV": 0.98, "rms_fermi_velocity_1e5_m_per_s": 2.13, "resistivity_times_mean_free_path_1e-16_ohm_m2": 125, "lowest_plasma_frequency_eV": 0.94, "highest_plasma_frequency_eV": 1.0, "resistivity_times_mean_free_path_along_best_axis_1e-16_ohm_m2": 111, "resistivity_times_mean_free_path_along_worst_axis_1e-16_ohm_m2": 144, "spin_polarisation_of_current_percent": -5}, "ground_state": {"method": "r²SCAN", "program": "dft", "energy_above_hull_meV_per_atom": 29, "magnetic_order": "ferrimagnetic", "kind_of_order_is_decided_in_this_method": false}, "notes_on_the_results": {"notes": ["The plasma frequency is 0.94 eV at 7° from [10−1] and 1.00 across that direction, with a root mean square of 0.98.", "The resistivity times λ is 111 × 10⁻¹⁶ Ω m² along b, 125 at 16° from [101] and 144 at 10° from [10−1], with a harmonic mean of 125.", "The mean plasma frequency is 0.68 eV for the majority spin and 0.71 eV for the minority spin, which add in squares. In these sums the two spins have 0.02 and 0.10 states per eV and atom, with root-mean-square velocities of 3.38 and 1.72 × 10⁵ m/s. With one relaxation time, the current's spin polarisation is 5%, in favour of the minority spin.", "In this method it has few carriers, whose number rests on a slight overlap of the bands, so these figures are only rough.", "The remaining notes are on the crystal's structure and ground state.", "The magnetic order is undecided, since the lowest states are too close to rank with confidence."]}, "run_times": {"this_property": ["r²SCAN single point with band energies, 6 runs (8 atoms, 720 k-points, spin-polarised): from 38 s (bands at 171 k-points) to 2.1 min (bands at 320 k-points) on 16 vCPUs, summing to 6.6 min.", "BoltzTraP2, band interpolation and Boltzmann transport, 3 runs (8 atoms, 8 bands): from 5 s (171 irreducible k-points) to 9 s (1,264 irreducible k-points) on 4 vCPUs (Intel Xeon), summing to 22 s.", "Together these used 1.8 vCPU-hours."]}}